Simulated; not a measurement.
{"formula": "Tl2HgSn3Cl8", "space_group": "R3m", "property": "electric field gradients and quadrupole couplings", "method": {"name": "r²SCAN+rVV10", "program": "dft", "known_error": "These runs use's own PAW data, which differ from the ground state's."}, "notes": ["The gradients are for atoms at rest. Vzz is the tensor's principal value of largest size. A coupling is the size of eQVzz/h, for the isotope's tabulated quadrupole moment Q (Stone, IAEA, INDC(NDS)-0833, 2021). A site's number counts its element's sites in the structure's order.", "Spin–orbit coupling is left out, which can move the gradients at and beside Tl, Hg and Sn. In our tests it moved some heavy elements' by next to nothing, and Bi's in Bi₂Se₃ by over half.", "We haven't compared a gradient at Tl1, Tl2 and Hg with measurement, so the known error doesn't cover it.", "The remaining notes are on the crystal's structure and ground state.", "Without spin–orbit coupling, the gap in r²SCAN+rVV10 of a halide of Tl or Pb is typically about 10% too narrow.", "With spin–orbit coupling a gap in r²SCAN+rVV10 is usually too narrow, so it needn't be nearer the real one than the gap without."], "structure": {"cell": {"a": 7.991, "c": 26.32}, "sites": [["Tl", "3a", 0, 0, 0], ["Tl", "3a", 0, 0, 0.3467], ["Hg", "3a", 0, 0, 0.6366], ["Sn", "9b", 0.1693, 0.8307, 0.8214], ["Cl", "3a", 0, 0, 0.2261], ["Cl", "3a", 0, 0, 0.7644], ["Cl", "9b", 0.1612, 0.8388, 0.0784], ["Cl", "9b", 0.1767, 0.8233, 0.5434]], "relaxed_in": "r²SCAN+rVV10", "starting_structure": "a calculated one from the Alexandria database"}, "values": {"sites": {"Tl1": {"Vzz_1e21_V_per_m2": -11.1, "asymmetry": 0.0}, "Tl2": {"Vzz_1e21_V_per_m2": -8.22, "asymmetry": 0.0}, "Hg": {"Vzz_1e21_V_per_m2": -5.46, "asymmetry": 0.0, "Vzz_axis": "along c (towards a neighbouring Cl)", "isotope": "201Hg", "quadrupole_coupling_size_MHz": 51.1, "highest_NQR_line_MHz": 25.5}, "Sn": {"Vzz_1e21_V_per_m2": -6.07, "asymmetry": 0.63}, "Cl1": {"Vzz_1e21_V_per_m2": 0.99, "asymmetry": 0.0, "isotope": "35Cl", "quadrupole_coupling_size_MHz": 1.97, "highest_NQR_line_MHz": 0.983}, "Cl2": {"Vzz_1e21_V_per_m2": -1.29, "asymmetry": 0.0, "isotope": "35Cl", "quadrupole_coupling_size_MHz": 2.55, "highest_NQR_line_MHz": 1.28}, "Cl3": {"Vzz_1e21_V_per_m2": 3.41, "asymmetry": 0.1, "isotope": "35Cl", "quadrupole_coupling_size_MHz": 6.74, "highest_NQR_line_MHz": 3.37}, "Cl4": {"Vzz_1e21_V_per_m2": -8.66, "asymmetry": 0.28, "isotope": "35Cl", "quadrupole_coupling_size_MHz": 17.1, "highest_NQR_line_MHz": 8.67}}}, "ground_state": {"method": "r²SCAN+rVV10", "program": "dft", "energy_above_hull_meV_per_atom": 154, "magnetic_order": "none"}, "run_times": {"this_property": ["r²SCAN+rVV10 single point with electric field gradients (14 atoms, 108 k-points): 26 s on 4 vCPUs (Intel Xeon)."]}}